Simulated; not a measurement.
{"formula": "Y2MnNi3As4", "space_group": "P-4m2", "property": "electric field gradients and quadrupole couplings", "method": {"name": "r²SCAN", "program": "our DFT code", "known_error": "In our tests on 74 crystals, none a known magnet or with a U, 83 quadrupole couplings lay typically 10% from the measured ones, but small ones can be far off, and in four salts with nearly degenerate d orbitals Fe's Mössbauer splittings were mostly 1.6 to 3 times too large."}, "notes": ["The gradients are for atoms at rest. Vzz is the tensor's principal value of largest size. A coupling is the size of eQVzz/h, for the isotope's tabulated quadrupole moment Q (Stone, IAEA, INDC(NDS)-0833, 2021). A site's number counts its element's sites in the structure's order.", "The gradients are those of the magnetic state, whose order, uneven filling of the orbitals or slight distortion can give a site a gradient or an asymmetry that the structure's symmetry forbids. Where it makes a site's atoms differ, the largest is given. An NQR line leaves out the hyperfine field of that order, which would split it.", "The remaining notes are on the crystal's structure and ground state.", "r²SCAN can give a metal moments that are too large, or that the real one lacks, and can choose the wrong order."], "caution": "Some of these results are doubtful; see the notes after them.", "structure": {"cell": {"a": 4.127, "c": 9.687}, "sites": [["Y", "2g", 0, 0.5, 0.2602], ["Mn", "1a", 0, 0, 0], ["Ni", "1b", 0.5, 0.5, 0], ["Ni", "2g", 0, 0.5, 0.6179], ["As", "1c", 0.5, 0.5, 0.5], ["As", "1d", 0, 0, 0.5], ["As", "2g", 0, 0.5, 0.8587]], "relaxed_in": "r²SCAN", "starting_structure": "a calculated one from the Alexandria database"}, "values": {"sites": {"Y": {"Vzz_1e21_V_per_m2": 0.35, "asymmetry": 0.82}, "Mn": {"Vzz_1e21_V_per_m2": -0.16, "asymmetry": 0.0, "isotope": "55Mn", "quadrupole_coupling_size_MHz": 1.28, "highest_NQR_line_MHz": 0.384}, "Ni1": {"Vzz_1e21_V_per_m2": -0.44, "asymmetry": 0.0, "isotope": "61Ni", "quadrupole_coupling_size_MHz": 1.74, "highest_NQR_line_MHz": 0.868}, "Ni2": {"Vzz_1e21_V_per_m2": 1.31, "asymmetry": 0.07, "isotope": "61Ni", "quadrupole_coupling_size_MHz": 5.12, "highest_NQR_line_MHz": 2.56}, "As1": {"Vzz_1e21_V_per_m2": -10.5, "asymmetry": 0.0, "Vzz_axis": "along c", "isotope": "75As", "quadrupole_coupling_size_MHz": 78.7, "highest_NQR_line_MHz": 39.3}, "As2": {"Vzz_1e21_V_per_m2": -12.8, "asymmetry": 0.0, "Vzz_axis": "along c", "isotope": "75As", "quadrupole_coupling_size_MHz": 96.3, "highest_NQR_line_MHz": 48.1}, "As3": {"Vzz_1e21_V_per_m2": 3.79, "asymmetry": 0.57, "Vzz_axis": "at right angles to c", "isotope": "75As", "quadrupole_coupling_size_MHz": 28.5, "highest_NQR_line_MHz": 15.0}}}, "ground_state": {"method": "r²SCAN", "program": "our DFT code", "energy_above_hull_meV_per_atom": 113, "magnetic_order": "antiferromagnetic"}, "notes_on_the_results": {"notes": ["By Löwdin's projections, As1's p orbital along the axis of Vzz holds 1.37 electrons, and the two across it 1.16 each on average; As2's p orbital along the axis of Vzz holds 1.38 electrons, and the two across it 1.15 each on average; As3's p orbital along the axis of Vzz holds 1.35 electrons, and the two across it 1.37 each on average. These counts move charge from anions to cations, so they compare only between sites with like neighbours, and to about 0.03 electron. In our tests such counts followed large changes of a gradient, but not always those of about 10%.", "The gradient at Ni1 and Ni2 is less sure than the known error says. In our repeats of gradients over 0.3 × 10²¹ V/m² that passed our other checks, our DFT code's and VASP's sizes differed by over a quarter at 17 of 48 sites of Ni and 12 of 44 of Ir, against 4% of all others.", "At Y, Mn, Ni1 and Ni2, a coarser mesh of k-points may change the gradient by up to a quarter, or by 0.04 × 10²¹ V/m² where it is small.", "Where the asymmetry is near 1, Vzz's sign and axis say little."]}, "run_times": {"this_property": ["Our DFT code, r²SCAN single point with electric field gradients, 2 runs (20 atoms, spin-polarised): 69 s (288 k-points) and 2.1 min (576 k-points) on 16 vCPUs (AMD EPYC).", "Our DFT code, r²SCAN single point (20 atoms, 288 k-points, spin-polarised): 81 s on 16 vCPUs (AMD EPYC).", "Together these used 73 vCPU-minutes."]}}